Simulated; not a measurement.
{"formula": "NiSb2F12", "space_group": "P-1", "property": "one free layer's structure and bands, and the energy to peel it off the crystal", "method": {"name": "r²SCAN+U+rVV10 (U = 2.4 eV on Ni), with HSE06 for the gap that is marked so", "program": "dft", "known_error": "Layers with moments or a Hubbard U are all but untested against measurement, and in our tests of r²SCAN+rVV10 on others its exfoliation energies lay within the wide scatter of measurements for three crystals and 35% under the one measurement for a fourth, the gaps of 11 monolayers were on average a fifth narrower than tunnelling spectra give on a substrate (which itself narrows them), and the ionisation energies of three dichalcogenides were within 0.15 eV of the usual values on a substrate, so that with the narrow gaps their affinities came out 0.4 to 0.6 eV too large, while wide-gap BN's ionisation energy was 1.5 eV too small. Those tests were all without HSE06."}, "notes": ["The gap is called direct or indirect in the zone of the layer's magnetic cell.", "Here k is in the reciprocal vectors of the layer's cell.", "The layer's gap and levels depend on the Hubbard U, and on the program: in our tests on three such layers, two programs' gaps differed by 0.03 to 0.5 eV.", "The layer's other figures leave out spin–orbit coupling.", "The free layer keeps the order of spins that it has within the crystal, and no other was tried.", "The shortest contact between the crystal's layers is F–F.", "The layer was relaxed with about 14 Å of vacuum between its images, keeping its symmetry, and wasn't tested for distortions or unstable vibrations. Its cell is converged to about 0.3% by its stress, with any steps made between relaxations in fixed cells.", "The space group and the ground state are the bulk crystal's, as are the sizes of the errors in the later notes, though their warnings about the method hold for the layer too.", "The remaining notes are on the crystal's structure and ground state.", "In our tests on five chlorides and bromides, the gap in r²SCAN with a U was up to 1.5 eV too narrow. We have tested no fluoride, whose gap may be several eV too narrow.", "r²SCAN+U+rVV10 can choose the wrong magnetic order, or give one to a crystal that really has none."], "caution": "Some of these results are doubtful; see the notes after them.", "structure": {"free_layer": {"layer_group_in_its_standard_setting": "p-1", "cell": {"a": 4.894, "b": 9.493, "gamma": 90.18}, "columns": ["element", "x", "y", "height_Å", "moment_within_its_sphere_μB"], "atoms": [["Ni", 0.0, 0.0, 0.0, 1.77], ["Ni", 0.5, 0.5, 0.0, -1.77], ["Sb", 0.0142, 0.685, -2.161, 0.0], ["Sb", 0.5142, 0.185, -2.161, 0.0], ["Sb", 0.4858, 0.815, 2.161, 0.0], ["Sb", 0.9858, 0.315, 2.161, 0.0], ["F", 0.3292, 0.2499, -3.644, 0.0], ["F", 0.8292, 0.7499, -3.644, 0.0], ["F", 0.1645, 0.5299, -3.01, 0.0], ["F", 0.6645, 0.0299, -3.01, 0.0], ["F", 0.3219, 0.7989, -2.35, 0.0], ["F", 0.8219, 0.2989, -2.35, 0.0], ["F", 0.1947, 0.0777, -1.608, 0.02], ["F", 0.6947, 0.5777, -1.608, -0.02], ["F", 0.3623, 0.333, -1.034, -0.02], ["F", 0.8623, 0.833, -1.034, 0.02], ["F", 0.1691, 0.6126, -0.489, -0.02], ["F", 0.6691, 0.1125, -0.489, 0.02], ["F", 0.3309, 0.8874, 0.489, 0.02], ["F", 0.8309, 0.3875, 0.489, -0.02], ["F", 0.1377, 0.167, 1.034, 0.02], ["F", 0.6377, 0.667, 1.034, -0.02], ["F", 0.3053, 0.4223, 1.608, -0.02], ["F", 0.8053, 0.9223, 1.608, 0.02], ["F", 0.1781, 0.7011, 2.35, 0.0], ["F", 0.6781, 0.2011, 2.35, 0.0], ["F", 0.3355, 0.9701, 3.01, 0.0], ["F", 0.8355, 0.4702, 3.01, 0.0], ["F", 0.1708, 0.2501, 3.644, 0.0], ["F", 0.6708, 0.7501, 3.644, 0.0]], "relaxed_in": "r²SCAN+U+rVV10 (U = 2.4 eV on Ni)"}, "bulk_crystal": {"cell": {"a": 4.903, "b": 5.337, "c": 8.485, "alpha": 74.49, "beta": 89.78, "gamma": 62.97}, "sites": [["Ni", "1a", 0, 0, 0], ["Sb", "2i", 0.2624, 0.511, 0.7343], ["F", "2i", -0.0019, 0.7331, 0.8727], ["F", "2i", 0.0371, 0.2588, 0.4479], ["F", "2i", 0.0665, 0.2615, 0.8018], ["F", "2i", 0.4585, 0.7454, 0.0594], ["F", "2i", 0.4545, 0.7465, 0.7143], ["F", "2i", 0.4595, 0.7462, 0.3692]], "relaxed_in": "r²SCAN+U+rVV10 (U = 2.4 eV on Ni)", "starting_structure": "a guess, made by putting other elements into another crystal's structure, and relaxing or resizing it with learned potentials"}}, "values": {"exfoliation_energy_meV_per_Å2": 18.4, "exfoliation_energy_meV_per_atom": 29, "layer_band_gap_eV": 5.1, "layer_gap_is_direct": null, "layer_least_direct_gap_eV": 5.13, "layer_least_direct_gap_at": "Γ", "layer_band_gap_hse06_eV": 6.08, "layer_band_gap_with_spin_orbit_eV": 5.09, "layer_ionisation_energy_eV": 10.74, "layer_electron_affinity_eV": 5.64, "layer_magnetic_order": "antiferromagnetic", "layer_thickness_between_outermost_nuclei_Å": 7.29, "layer_strain_when_freed_percent": {"least": -0.3, "greatest": -0.1}, "layer_spacing_in_the_crystal_Å": 8.1, "shortest_contact_between_layers_Å": 2.81}, "ground_state": {"method": "r²SCAN+U+rVV10", "program": "dft", "energy_above_hull_meV_per_atom": 0, "magnetic_order": "antiferromagnetic"}, "notes_on_the_results": {"notes": ["The layer's gap comes out indirect, with its valence top at k = (0.5, −0.5) and its conduction bottom at Γ, but by under 0.1 eV, too little for the method to settle.", "In HSE06, by the DFT code, at the same positions and without spin–orbit coupling, the layer's gap is 6.08 eV. The crystal's gap in HSE06 is 5.84 eV.", "In the DFT code's r²SCAN+U+rVV10, the layer's gap is 5.09 eV with spin–orbit coupling and 5.10 eV without. The run with the coupling was started with the spins along the layer's normal.", "The cell given is the layer's magnetic one, with 2 times the area of its chemical cell."]}, "run_times": {"this_property": ["r²SCAN+U+rVV10 single point, 8 runs (30 atoms, spin-polarised): from 17 s to 22 s (both of those: 60 k-points) on 16 vCPUs (AMD EPYC), summing to 2.5 min.", "r²SCAN+U+rVV10 relaxation in a fixed cell, 5 runs (30 atoms, 15 k-points, spin-polarised, cell with vacuum, 5 steps): 18 to 26 s each on 16 vCPUs (AMD EPYC), summing to 1.9 min.", "r²SCAN+U+rVV10 single point with band energies, 5 runs (30 atoms, spin-polarised, cell with vacuum): from 32 s (8 k-points, bands at 12 k-points) to 66 s (15 k-points, bands at 63 k-points) on 16 vCPUs (AMD EPYC), summing to 4.5 min.", "HSE06 single point with band energies (30 atoms, 6 k-points, bands at 4 k-points, spin-polarised, cell with vacuum): 87 s on 32 vCPUs (AMD EPYC).", "HSE06 single point with band energies (30 atoms, 16 k-points, bands at 3 k-points, spin-polarised): 73 s on 16 vCPUs (AMD EPYC).", "r²SCAN+U+rVV10+SOC single point with band energies (30 atoms, 8 k-points, bands at 12 k-points, cell with vacuum): 7.7 min on 16 vCPUs (AMD EPYC).", "Together these used 5.5 vCPU-hours."]}}